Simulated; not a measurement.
{"formula": "NiPtF6", "space_group": "R-3", "property": "electric field gradients and quadrupole couplings", "method": {"name": "r²SCAN+U (U = 2.4 eV on Ni)", "program": "our DFT code", "known_error": "In our tests on 74 crystals, none a known magnet or with a U, 83 quadrupole couplings lay typically 10% from the measured ones, but small ones can be far off, and in four salts with nearly degenerate d orbitals Fe's Mössbauer splittings were mostly 1.6 to 3 times too large."}, "notes": ["The gradients are for atoms at rest. Vzz is the tensor's principal value of largest size. A coupling is the size of eQVzz/h, for the isotope's tabulated quadrupole moment Q (Stone, IAEA, INDC(NDS)-0833, 2021).", "Spin–orbit coupling is left out, which can move the gradients at and beside Pt. In our tests it moved some heavy elements' by next to nothing, and Bi's in Bi₂Se₃ by over half.", "The gradient at Ni is less sure than the known error says. In our repeats of gradients over 0.3 × 10²¹ V/m² that passed our other checks, our DFT code's and VASP's sizes differed by over a quarter at 17 of 48 sites of Ni and 12 of 44 of Ir, against 4% of all others.", "The gradients are those of the magnetic state, whose order, uneven filling of the orbitals or slight distortion can give a site a gradient or an asymmetry that the structure's symmetry forbids. Where it makes a site's atoms differ, the largest is given. An NQR line leaves out the hyperfine field of that order, which would split it.", "The remaining notes are on the crystal's structure and ground state.", "In our tests on five chlorides and bromides, the gap in r²SCAN with a U was up to 1.5 eV too narrow. We have tested no fluoride, whose gap may be several eV too narrow.", "With spin–orbit coupling a gap in r²SCAN+U is usually too narrow, so it needn't be nearer the real one than the gap without.", "r²SCAN+U can choose the wrong magnetic order, or give one to a crystal that really has none."], "structure": {"cell": {"a": 4.923, "c": 13.672}, "sites": [["Ni", "3a", 0, 0, 0], ["Pt", "3b", 0, 0, 0.5], ["F", "18f", 0.0062, 0.3499, 0.2492]], "relaxed_in": "r²SCAN+U (U = 2.4 eV on Ni)", "starting_structure": "a measured one from the Crystallography Open Database"}, "values": {"sites": {"Ni": {"Vzz_1e21_V_per_m2": -0.46, "asymmetry": 0.0, "Vzz_axis": "along c", "isotope": "61Ni", "quadrupole_coupling_size_MHz": 1.8, "highest_NQR_line_MHz": 0.9}, "Pt": {"Vzz_1e21_V_per_m2": null}, "F": {"Vzz_1e21_V_per_m2": 22.4, "asymmetry": 0.26}}}, "ground_state": {"method": "r²SCAN+U", "program": "our DFT code", "energy_above_hull_meV_per_atom": 0, "magnetic_order": "ferromagnetic"}, "notes_on_the_results": {"notes": ["In 10²¹ V/m², Vzz comes out as −0.24 (asymmetry 0.00) at Pt. That isn't given as a value, since it's what is left of large parts that cancel, on which our codes have disagreed.", "By Löwdin's projections, Ni's d orbitals hold 8.16 electrons, and dxy + dx²−y² − (dxz + dyz)/2 − dz² is +0.01, with z along the axis of Vzz. These counts move charge from anions to cations, so they compare only between sites with like neighbours, and to about 0.03 electron. A positive imbalance makes Vzz more positive, but uneven p orbitals, which aren't counted, often outweigh it."]}, "run_times": {"this_property": ["Our DFT code, r²SCAN+U single point with electric field gradients (8 atoms, 8×8×8 k-mesh, spin-polarised): 24 s on 4 vCPUs (AMD EPYC).", "Our DFT code, r²SCAN+U single point (8 atoms, 8×8×8 k-mesh, spin-polarised): 37 s on 4 vCPUs (AMD EPYC).", "Together these used 4.1 vCPU-minutes."]}}